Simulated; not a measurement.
{"material": "Zn(0001) on LiCl(001) (rock salt structure)", "family": "metal films on oxides and halides", "design": {"metal": "Zn(0001)", "substrate": "LiCl(001)"}, "interface": "Zn(0001) on LiCl(001) (rock salt structure)", "metal_structure": "hcp", "model": "A clean film on a clean face, at 0 K. It is strained to a common cell with at least six of its atoms to a layer, and never to a smaller one or a multiple of that, even where the two lattices match, so it usually meets the face at many different sites. The work of adhesion is the work to part them, or twice the metal's surface energy if that is less. The contact angle follows from it by the Young–Dupré equation.", "method": "r²SCAN+rVV10 with PAW, in the DFT code. The learned potential PET-MAD searched for the face's reconstruction and the film's placing, and DFT relaxed the lowest that it found, with the ceramic's lower half held and the film's outer layers rigid. There is no dipole correction. Each material's crystal, the ceramic's surface energy and the metal's were calculated once beforehand, and aren't among this design's timed runs. The crystals are from the DFT code, and a surface energy whose method isn't given above is from the DFT code.", "check_against_measurements": {"summary": "The work of adhesion was compared with published wetting, mostly read at second hand (Harding 1970, Ogino 1973, Li 1992, Gladkikh 2015, and others). Nearly all is of liquid drops, whose works were divided by 0.78, the median ratio of the liquids' measured tensions to the calculated surface energies. On 46 pairs, changes were 0.73 J/m² off, against 0.84 for predicting none, but changes of substrate alone were no better than predicting none, and Fe, Co and Ni on silica came out about 1 J/m² too low. So the least change is supported only for a change of metal. A single contact angle, fitted to all pairs, does better, at 0.60. Pairs that reacted in the laboratory were left out, though some are allowed here, such as Ti on MgO. The angle was not scored, and the height and the barrier are unchecked. Three pairs that were found later, on Y₂O₃ and BaTiO₃, were missed by 0.4 to 0.6 J/m², and leave those figures nearly as they are. Only 16 of the listed crystals were compared, so the rest are unchecked, as are films of Sb, Bi and compounds.", "properties": {"work of adhesion": {"bar": "missed, with an error in a change of 0.73 J/m² where at most 0.45 was allowed, and 73% of signs right where 80% were needed", "least_change_taken_as_resolved": "0.8 J/m²"}}, "failed": {"a work of adhesion's change between two substrates": "an error in a change of 0.68 J/m², against a bar of 0.45 and 0.60 for predicting no change"}}, "work_of_adhesion_J_per_m2": 0.29, "work_to_part_J_per_m2": 0.29, "work_to_part_before_sides_relax_J_per_m2": 0.29, "work_to_part_by_PET_MAD_J_per_m2": 0.15, "given_back_as_sides_relax_J_per_m2": {"film": 0.0, "ceramic": 0.0}, "contact_angle_degrees": 120, "metal_surface_energy_J_per_m2": 0.58, "ceramic_surface_energy_mean_of_both_faces_J_per_m2": 0.29, "first_layer_above_highest_ceramic_atom_angstrom": 3.39, "first_layer_to_nearest_ceramic_atom": {"Zn–Cl": {"least_angstrom": 3.32, "mean_angstrom": 3.7, "film_atoms": 15, "film_atoms_near_the_least": 8, "near_means_within_angstrom": 0.35}, "Zn–Li": {"least_angstrom": 3.61, "mean_angstrom": 3.81, "film_atoms": 15, "film_atoms_near_the_least": 12, "near_means_within_angstrom": 0.35}}, "in_the_top_angstrom_of_a_cell_of_the_bare_face": "1 Cl and 1 Li", "area_angstrom2": 90.3, "film_principal_strains": [0.0269, -0.0118], "angle_as_laid_between_film_shortest_in_plane_bond_and_face_shortest_repeat_degrees": 5.2, "k_mesh": [3, 2, 1], "electron_barrier_with_HSE06_edges_eV": 4.01, "ceramic_HSE06_gap_on_its_mesh_eV": 7.9, "barrier_range_over_the_middle_atoms_eV": 0.15, "barrier_definition": "The bulk's HSE06 conduction edge, lined up on the electrostatic potential at the slab's middle atoms, less the slab's r²SCAN+rVV10 Fermi level. The range is the span of those atoms' line-ups. That span is between single sites of a thin, relaxed slab, and isn't the mean's error. In 173 test designs the innermost atoms alone moved the mean by at most about 0.25 eV.", "crystals": ["LiCl is indexed in Fm-3m, with a = 5.080 Å, as DFT relaxed it. It started from the Crystallography Open Database's entry 1010326, which PET-MAD relaxed first."], "structure_relaxed_by_PET_MAD": {"cell_angstrom": [[3.592, 7.184, 0.0], [-10.776, 3.592, 0.0], [0.0, 0.0, 29.345]], "elements": ["Cl", "Cl", "Cl", "Cl", "Cl", "Cl", "Cl", "Li", "Li", "Li", "Li", "Li", "Li", "Li", "Cl", "Cl", "Cl", "Cl", "Cl", "Cl", "Cl", "Li", "Li", "Li", "Li", "Li", "Li", "Li", "Cl", "Cl", "Cl", "Cl", "Cl", "Cl", "Cl", "Li", "Li", "Li", "Li", "Li", "Li", "Li", "Cl", "Cl", "Cl", "Cl", "Cl", "Cl", "Cl", "Li", "Li", "Li", "Li", "Li", "Li", "Li", "Zn", "Zn", "Zn", "Zn", "Zn", "Zn", "Zn", "Zn", "Zn", "Zn", "Zn", "Zn", "Zn", "Zn", "Zn", "Zn", "Zn", "Zn", "Zn", "Zn", "Zn", "Zn", "Zn", "Zn", "Zn", "Zn", "Zn", "Zn", "Zn", "Zn", "Zn", "Zn", "Zn", "Zn", "Zn", "Zn", "Zn", "Zn", "Zn", "Zn", "Zn", "Zn", "Zn", "Zn", "Zn", "Zn", "Zn", "Zn", "Zn", "Zn", "Zn", "Zn", "Zn", "Zn", "Zn", "Zn", "Zn", "Zn", "Zn", "Zn"], "positions_angstrom": [[-5.389, 5.385, 5.5], [-5.389, 8.977, 5.5], [-1.797, 5.385, 5.5], [-1.797, 8.977, 5.5], [-8.981, 5.385, 5.5], [1.795, 5.385, 5.5], [-1.797, 1.793, 5.5], [-7.186, 3.589, 5.667], [-7.186, 7.181, 5.667], [-3.594, 3.589, 5.667], [-3.594, 7.181, 5.667], [3.59, 7.181, 5.667], [-0.002, 3.589, 5.667], [-0.002, 7.181, 5.667], [-7.184, 3.592, 8.105], [-7.184, 7.184, 8.105], [-3.592, 3.592, 8.105], [-3.592, 7.184, 8.105], [0.0, 0.0, 8.105], [-0.0, 3.592, 8.105], [-0.0, 7.184, 8.105], [-5.388, 5.388, 8.105], [-5.388, 8.98, 8.105], [-1.796, 5.388, 8.105], [-5.388, 1.796, 8.105], [-8.98, 5.388, 8.105], [1.796, 5.388, 8.105], [-1.796, 1.796, 8.105], [-5.385, 5.39, 10.699], [-5.386, 8.978, 10.7], [-1.787, 5.39, 10.712], [-5.384, 1.791, 10.704], [-8.982, 5.392, 10.698], [1.787, 5.39, 10.712], [-1.798, 1.794, 10.707], [-7.184, 3.597, 10.677], [-7.184, 7.188, 10.673], [-3.592, 3.597, 10.683], [-3.591, 7.188, 10.668], [0.0, 0.002, 10.686], [0.001, 3.592, 10.662], [-0.0, 7.19, 10.648], [-7.184, 3.594, 13.32], [-7.184, 7.182, 13.322], [-3.593, 3.595, 13.32], [-3.585, 7.185, 13.34], [3.594, 7.182, 13.316], [0.002, 3.58, 13.36], [-0.002, 7.192, 13.384], [-5.392, 5.385, 13.127], [-5.389, 8.984, 13.126], [-1.809, 5.386, 13.142], [-1.805, 8.995, 13.131], [-8.974, 5.388, 13.121], [1.815, 5.386, 13.141], [-1.792, 1.804, 13.135], [-8.347, 11.339, 16.695], [-7.144, 13.745, 16.519], [-9.767, 13.49, 16.706], [-12.401, 13.238, 16.738], [-5.94, 16.136, 16.774], [-8.574, 15.9, 16.774], [-11.212, 15.649, 16.699], [-13.84, 15.408, 16.685], [-16.48, 15.178, 16.717], [-7.376, 18.275, 16.417], [-10.008, 18.042, 16.563], [-12.645, 17.804, 16.699], [-15.291, 17.566, 16.66], [-11.451, 20.195, 16.726], [-14.082, 19.96, 16.71], [-7.042, 12.242, 19.102], [-5.849, 14.62, 19.123], [-8.477, 14.382, 19.122], [-11.112, 14.141, 19.098], [-4.648, 17.025, 19.128], [-7.282, 16.796, 19.107], [-9.91, 16.552, 19.122], [-12.544, 16.305, 19.146], [-15.182, 16.069, 19.121], [-9.678, 11.99, 19.124], [-8.714, 18.932, 19.133], [-11.346, 18.695, 19.11], [-13.985, 18.456, 19.108], [-13.745, 13.907, 19.109], [-12.789, 20.854, 19.134], [-8.334, 11.343, 21.474], [-7.137, 13.738, 21.474], [-9.771, 13.498, 21.474], [-12.405, 13.259, 21.474], [-5.939, 16.132, 21.474], [-8.574, 15.893, 21.474], [-11.208, 15.653, 21.474], [-13.842, 15.414, 21.474], [-16.476, 15.174, 21.474], [-7.376, 18.288, 21.474], [-10.01, 18.048, 21.474], [-12.644, 17.808, 21.474], [-15.279, 17.569, 21.474], [-11.447, 20.203, 21.474], [-14.081, 19.964, 21.474], [-7.057, 12.221, 23.845], [-5.86, 14.616, 23.845], [-8.494, 14.376, 23.845], [-11.128, 14.137, 23.845], [-4.662, 17.01, 23.845], [-7.296, 16.771, 23.845], [-9.931, 16.531, 23.845], [-12.565, 16.292, 23.845], [-15.199, 16.052, 23.845], [-9.691, 11.982, 23.845], [-8.733, 18.926, 23.845], [-11.367, 18.686, 23.845], [-14.002, 18.447, 23.845], [-13.762, 13.897, 23.845], [-12.804, 20.842, 23.845]]}, "structure_relaxed_by_DFT": {"cell_angstrom": [[3.592, 7.184, 0.0], [-10.776, 3.592, 0.0], [0.0, 0.0, 29.345]], "elements": ["Cl", "Cl", "Cl", "Cl", "Cl", "Cl", "Cl", "Li", "Li", "Li", "Li", "Li", "Li", "Li", "Cl", "Cl", "Cl", "Cl", "Cl", "Cl", "Cl", "Li", "Li", "Li", "Li", "Li", "Li", "Li", "Cl", "Cl", "Cl", "Cl", "Cl", "Cl", "Cl", "Li", "Li", "Li", "Li", "Li", "Li", "Li", "Cl", "Cl", "Cl", "Cl", "Cl", "Cl", "Cl", "Li", "Li", "Li", "Li", "Li", "Li", "Li", "Zn", "Zn", "Zn", "Zn", "Zn", "Zn", "Zn", "Zn", "Zn", "Zn", "Zn", "Zn", "Zn", "Zn", "Zn", "Zn", "Zn", "Zn", "Zn", "Zn", "Zn", "Zn", "Zn", "Zn", "Zn", "Zn", "Zn", "Zn", "Zn", "Zn", "Zn", "Zn", "Zn", "Zn", "Zn", "Zn", "Zn", "Zn", "Zn", "Zn", "Zn", "Zn", "Zn", "Zn", "Zn", "Zn", "Zn", "Zn", "Zn", "Zn", "Zn", "Zn", "Zn", "Zn", "Zn", "Zn", "Zn", "Zn", "Zn", "Zn"], "positions_angstrom": [[-5.389, 5.385, 5.5], [-5.389, 8.977, 5.5], [-1.797, 5.385, 5.5], [-1.797, 8.977, 5.5], [-8.981, 5.385, 5.5], [1.795, 5.385, 5.5], [-1.797, 1.793, 5.5], [-7.186, 3.589, 5.667], [-7.186, 7.181, 5.667], [-3.594, 3.589, 5.667], [-3.594, 7.181, 5.667], [3.59, 7.181, 5.667], [-0.002, 3.589, 5.667], [-0.002, 7.181, 5.667], [-7.184, 3.592, 8.105], [-7.184, 7.184, 8.105], [-3.592, 3.592, 8.105], [-3.592, 7.184, 8.105], [0.0, 0.0, 8.105], [0.0, 3.592, 8.105], [0.0, 7.184, 8.105], [-5.388, 5.388, 8.105], [-5.388, 8.98, 8.105], [-1.796, 5.388, 8.105], [-5.388, 1.796, 8.105], [-8.98, 5.388, 8.105], [1.796, 5.388, 8.105], [-1.796, 1.796, 8.105], [-5.387, 5.388, 10.647], [-5.388, 8.979, 10.647], [-1.794, 5.388, 10.647], [-5.387, 1.795, 10.646], [-8.981, 5.388, 10.645], [1.793, 5.388, 10.648], [-1.797, 1.796, 10.646], [-7.184, 3.592, 10.688], [-7.185, 7.183, 10.687], [-3.592, 3.592, 10.689], [-3.591, 7.184, 10.686], [-0.0, -0.0, 10.688], [0.0, 3.59, 10.687], [-0.001, 7.185, 10.685], [-7.184, 3.593, 13.224], [-7.187, 7.182, 13.224], [-3.591, 3.592, 13.225], [-3.588, 7.185, 13.226], [3.59, 7.184, 13.223], [0.0, 3.588, 13.232], [-0.002, 7.186, 13.236], [-5.388, 5.386, 13.107], [-5.389, 8.982, 13.106], [-1.801, 5.386, 13.104], [-1.798, 8.981, 13.103], [-8.979, 5.387, 13.104], [1.801, 5.388, 13.105], [-1.795, 1.796, 13.106], [-8.328, 11.335, 16.628], [-7.129, 13.733, 16.561], [-9.759, 13.489, 16.636], [-12.396, 13.245, 16.668], [-5.926, 16.126, 16.679], [-8.567, 15.886, 16.678], [-11.202, 15.643, 16.629], [-13.83, 15.405, 16.622], [-16.465, 15.17, 16.657], [-7.37, 18.276, 16.539], [-10.001, 18.039, 16.583], [-12.636, 17.799, 16.642], [-15.273, 17.56, 16.602], [-11.442, 20.194, 16.644], [-14.07, 19.957, 16.639], [-7.054, 12.231, 19.018], [-5.857, 14.618, 19.028], [-8.488, 14.379, 19.031], [-11.122, 14.143, 19.014], [-4.658, 17.018, 19.036], [-7.292, 16.783, 19.018], [-9.927, 16.541, 19.03], [-12.56, 16.298, 19.048], [-15.194, 16.061, 19.034], [-9.689, 11.986, 19.03], [-8.727, 18.928, 19.038], [-11.36, 18.691, 19.022], [-13.998, 18.452, 19.014], [-13.758, 13.904, 19.019], [-12.801, 20.847, 19.04], [-8.334, 11.345, 21.33], [-7.136, 13.74, 21.33], [-9.771, 13.5, 21.33], [-12.405, 13.261, 21.33], [-5.939, 16.134, 21.33], [-8.573, 15.895, 21.33], [-11.207, 15.655, 21.33], [-13.842, 15.416, 21.33], [-16.476, 15.176, 21.33], [-7.376, 18.289, 21.33], [-10.01, 18.05, 21.33], [-12.644, 17.81, 21.33], [-15.278, 17.571, 21.33], [-11.447, 20.205, 21.33], [-14.081, 19.966, 21.33], [-7.057, 12.223, 23.701], [-5.859, 14.618, 23.701], [-8.494, 14.378, 23.701], [-11.128, 14.139, 23.701], [-4.662, 17.012, 23.701], [-7.296, 16.773, 23.701], [-9.93, 16.533, 23.701], [-12.564, 16.294, 23.701], [-15.198, 16.054, 23.701], [-9.691, 11.983, 23.701], [-8.733, 18.928, 23.701], [-11.367, 18.688, 23.701], [-14.001, 18.449, 23.701], [-13.762, 13.899, 23.701], [-12.804, 20.844, 23.701]]}, "run_times": ["search of a film's placings with PET-MAD (116 atoms): 85 s on 16 vCPUs (AMD EPYC).", "r²SCAN+rVV10 relaxation of a slab, 5 runs (56 to 116 atoms): 28 to 137 s each on 16 vCPUs (AMD EPYC, Intel Xeon).", "r²SCAN+rVV10 relaxation of a joined cell (116 atoms): 169 s on 16 vCPUs (AMD EPYC).", "r²SCAN+rVV10 relaxation of a bare slab, 2 runs (56 atoms): 31 to 58 s each on 16 vCPUs (AMD EPYC, Intel Xeon).", "r²SCAN+rVV10 relaxation of a bare film in the DFT code, 2 runs (60 atoms): 78 to 246 s each on 16 vCPUs (Intel Xeon).", "r²SCAN+rVV10 single point of a crystal (2 atoms): 4 s on 16 vCPUs (Intel Xeon).", "HSE06 single point of a crystal (2 atoms): 6 s on 16 vCPUs (Intel Xeon).", "r²SCAN+rVV10 single point of a joined cell (116 atoms): 133 s on 16 vCPUs (Intel Xeon)."]}